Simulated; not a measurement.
{"material": "Li2RhGa", "space_group": "F-43m (216)", "method": "Plane-wave PAW DFT in our DFT code, on a perfect, fully ordered crystal, which may really be disordered, or stable only at another pressure or temperature. The main method, r²SCAN, relaxed it at 0 K within its space group, and searched its primitive cell for a lower electronic or magnetic state. Its Fermi surface is in r²SCAN, PBEsol, LAK (the meta-GGA of Lebeda, Aschebrock and Kümmel), HSE06 and r²SCAN with spin–orbit coupling, all from that structure and any moments, with no further search. Spin–orbit coupling is left out unless it's named. The interpolated bands were cut into sheets at a row of energies, for a thermal mean at 295 K, and Chambers's formula was summed over the electrons' semiclassical orbits on them, without magnetic breakdown. Except in any section on phonons, the scattering isn't calculated. Every state is assumed to have either the same mean free path λ or the same relaxation time, whose size then cancels from the weak-field Hall coefficient.", "definitions": "The Hall tensor R is that of E = (R B) × J, and is negative for electrons. Its mean is a third of its trace. The Hall density is 1/|eR|, from that mean, and counts the carriers only for a single round pocket. ρλ is the resistivity times an equal path, and its mean is that of the mean conductivity. The Hall mobility is the size of the mean R over the mean resistivity, so in an anisotropic metal it mixes directions. It's left out where the anisotropy is extreme, or puts it above the mobility for every choice of axes. The ballistic conductance is per area of the named plane. x lies along a, y in the plane of a and b, and z at right angles to both.", "tests": "Our tests, as shares of a Hall tensor's largest component (or of 0.5e-10 m³/C, if that is more), for assumed scattering: in the main method, finer meshes and sheets moved about 4,000 metals' tensors at 0 K by a median 0.3%, about one in 100 by over 10%, and the worst by 56%. Our own sum over the triangles stands in for the orbits where the usual sheets failed, where ρλ differs over tenfold between directions, or where the tensors at 0 and 295 K lie very far apart. In PBEsol, VASP with BoltzTraP2 repeated 131 cells of up to 8 atoms within a median 2.5% for equal paths and 5% for equal times, though a tenth were over about 20% off, and the worst 73%. The finer settings moved the mean transverse magnetoresistance at 100 T nm by a median 0.3% of itself and up to 20%, where it's over 0.001%. HSE06's k-mesh is twice as coarse as the others', and neither it nor the phonons' meshes were tested.", "lab_check": "Our Hall coefficients missed their lab check, which was fixed beforehand for equal paths. In 15 nonmagnetic compounds at room temperature, two of them silicides and none an aluminide, the main method's differed from the measured ones by a median 59%, with one sign wrong, and 5 of 14 elements' signs were wrong too. For equal times the compounds' differed by 57%, with no sign wrong. With the phonons' own scattering they differed by 39%, with no sign wrong, in the 14 that gave a value. Most of the measurements are of films or were read off figures, and three doubtful ones were left out. Other studies of three of our worst misses, which we looked for only afterwards, differ from those used by up to tenfold and lie nearer to ours, so these figures may overstate our errors up to twofold.", "series": ["Crystals in F-43m with 1 Ga, 1+1 Li and 1 X in the primitive cell: Hall coefficients", "Crystals in F-43m with 1+1 Li, 1 Rh and 1 X in the primitive cell: Hall coefficients"], "doubts": ["Some of these results are doubtful; see the notes after them."], "with_the_phonons'_scattering": {"method": "The linearised Boltzmann equation was solved at 295 K, at each functional's own 0 K lattice and without spin–orbit coupling, with harmonic phonons and their couplings from density-functional perturbation theory. It leaves out thermal expansion, anharmonicity, defects and all other scattering. The mean free path is ρλ over the resistivity, averaged over three axes.", "by_method": {"r²SCAN": {"Hall_coefficient_1e-10_m3_C": 0.402, "resistivity_uohm_cm": 8.15, "mean_free_path_nm": 11.7, "Hall_mobility_cm2_V_s": 4.9, "cell_lengths_A": [5.943, 5.943, 5.943]}, "PBEsol": {"Hall_coefficient_1e-10_m3_C": 0.33, "resistivity_uohm_cm": 7.75, "mean_free_path_nm": 12.2, "Hall_mobility_cm2_V_s": 4.3, "cell_lengths_A": [5.915, 5.915, 5.915]}, "RPBE": {"Hall_coefficient_1e-10_m3_C": 0.515, "resistivity_uohm_cm": 8.69, "mean_free_path_nm": 11.5, "Hall_mobility_cm2_V_s": 5.9, "cell_lengths_A": [6.061, 6.061, 6.061]}}, "the_resistivity's_lab_check": "This method missed its lab check. At room temperature the main method differed from the measured phonon-limited resistivities of 10 compounds by a factor of 1.6 on average (7 too low). Studies of one compound can differ by 70%. It differed from 16 less certain values, most of which include defects' resistance, by a factor of 1.9 on average (15 too low)."}, "Hall_coefficient_at_295_K_for_assumed_scattering_1e-10_m3_C": {"r²SCAN": {"equal_mean_free_paths": -0.294, "equal_relaxation_times": 0.206}, "PBEsol": {"equal_mean_free_paths": -0.299, "equal_relaxation_times": 0.183}, "LAK": {"equal_mean_free_paths": -0.265, "equal_relaxation_times": 0.139}, "HSE06": {"equal_mean_free_paths": -0.255, "equal_relaxation_times": 0.2}, "r²SCAN with spin–orbit coupling": {"equal_mean_free_paths": -0.294, "equal_relaxation_times": 0.189}}, "its_mean_for_equal_paths": {"sign": "All 5 methods with a value have it negative, though they share that assumption.", "range_across_methods_1e-10_m3_C": 0.044, "as_percent_of_their_mean_size": 16.0, "equal_times_give_the_opposite_sign_in": ["r²SCAN", "PBEsol", "LAK", "HSE06", "r²SCAN with spin–orbit coupling"]}, "by_band_in_r²SCAN_for_equal_paths": {"about": "The bands near the Fermi level, upwards in energy, but for those with next to no part. Two that a screw axis sticks together on a face of the zone count as one.", "bands": [{"percent_of_the_conductivity": 37.0, "part_of_the_mean_Hall_coefficient_1e-10_m3_C": 0.813}, {"percent_of_the_conductivity": 52.3, "part_of_the_mean_Hall_coefficient_1e-10_m3_C": -0.334}, {"percent_of_the_conductivity": 10.6, "part_of_the_mean_Hall_coefficient_1e-10_m3_C": -0.773}]}, "magnetoresistance": {"about": "The rise of the resistivity in a field, in % and to no finer than 0.001, for equal paths. It depends only on the field times the path. A mean is over fields and currents along x, y and z. These values have no lab check.", "transverse_mean": {"r²SCAN": {"100 T nm": 0.59, "1000 T nm": 20.0}, "PBEsol": {"100 T nm": 0.6, "1000 T nm": 20.0}, "LAK": {"100 T nm": 0.61, "1000 T nm": 21.0}, "HSE06": {"100 T nm": 0.63, "1000 T nm": 21.0}, "r²SCAN with spin–orbit coupling": {"100 T nm": 0.56, "1000 T nm": 20.0}}, "longitudinal_mean": {"r²SCAN": {"100 T nm": 0.22, "1000 T nm": 5.4}, "PBEsol": {"100 T nm": 0.22, "1000 T nm": 5.4}, "LAK": {"100 T nm": 0.21, "1000 T nm": 5.3}, "HSE06": {"100 T nm": 0.21, "1000 T nm": 5.4}, "r²SCAN with spin–orbit coupling": {"100 T nm": 0.2, "1000 T nm": 5.3}}}, "Fermi_surface": {"r²SCAN": {"rho_lambda_1e-16_ohm_m2": 9.56, "mean_speed_1e5_m_s": 8.71, "ballistic_conductance_1e15_S_m2": {"(001)": 0.809, "(110)": 0.765, "(111)": 0.766}}, "PBEsol": {"rho_lambda_1e-16_ohm_m2": 9.56, "mean_speed_1e5_m_s": 8.23, "ballistic_conductance_1e15_S_m2": {"(001)": 0.809, "(110)": 0.766, "(111)": 0.766}}, "LAK": {"rho_lambda_1e-16_ohm_m2": 9.44, "mean_speed_1e5_m_s": 8.82, "ballistic_conductance_1e15_S_m2": {"(001)": 0.819, "(110)": 0.775, "(111)": 0.777}}, "HSE06": {"rho_lambda_1e-16_ohm_m2": 9.48, "mean_speed_1e5_m_s": 9.94, "ballistic_conductance_1e15_S_m2": {"(001)": 0.819, "(110)": 0.77, "(111)": 0.774}}, "r²SCAN with spin–orbit coupling": {"rho_lambda_1e-16_ohm_m2": 9.6, "mean_speed_1e5_m_s": 8.62, "ballistic_conductance_1e15_S_m2": {"(001)": 0.806, "(110)": 0.762, "(111)": 0.764}}}, "at_0_K": {"Hall_coefficient_1e-10_m3_C": {"r²SCAN": {"equal_mean_free_paths": -0.293, "equal_relaxation_times": 0.208}}, "largest_change_of_a_component_with_finer_meshes_and_sheets_in_r²SCAN": {"equal_mean_free_paths": {"1e-10_m3_C": 0.001, "percent_of_the_largest_component": 0.3}, "equal_relaxation_times": {"1e-10_m3_C": 0.0, "percent_of_the_largest_component": 0.1}}}, "copper_calculated_likewise": {"Hall_coefficient_at_295_K_1e-10_m3_C": {"with_the_phonons'_scattering": {"r²SCAN": -0.399, "PBEsol": -0.389, "RPBE": -0.477}, "equal_mean_free_paths": {"r²SCAN": -0.357, "PBEsol": -0.358, "LAK": -0.35, "HSE06": -0.375}, "equal_relaxation_times": {"r²SCAN": -0.452, "PBEsol": -0.453, "LAK": -0.444, "HSE06": -0.472}}, "transverse_magnetoresistance_at_100_T_nm_percent": {"r²SCAN": 0.027, "PBEsol": 0.027, "LAK": 0.027, "HSE06": 0.028}}, "structure_in_r²SCAN": {"conventional_cell": {"lengths_A": [5.943, 5.943, 5.943], "angles_deg": [90.0, 90.0, 90.0]}, "primitive_vectors_A": [[0.0, 2.9715, 2.9715], [2.9715, 0.0, 2.9715], [2.9715, 2.9715, 0.0]], "fractional_sites": [["Li", 0.0, 0.0, 0.0], ["Li", 0.25, 0.25, 0.25], ["Rh", 0.5, 0.5, 0.5], ["Ga", 0.75, 0.75, 0.75]]}, "notes_on_the_results": {"doubts": ["In HSE06 the program warned of a possible lower state, with a gap or unpaired spins, though true metals can get that warning too. None was searched for.", "The mean Hall coefficient's sign depends on the scattering: r²SCAN's for equal paths is the opposite of that for equal times and the phonons' own scattering in r²SCAN, PBEsol and RPBE, and so may be wrong.", "In r²SCAN its bands' parts of the mean Hall coefficient for equal paths nearly cancel, so unequal scattering could change even its sign."]}, "run_times": ["r²SCAN relaxation of the crystal, with a search for lower electronic states, in our DFT code (4 atoms): 16 s on 32 vCPUs (AMD EPYC).", "r²SCAN Fermi sheets at 295 K, with their orbits in a magnetic field, in our DFT code (4 atoms): 147 s on 16 vCPUs (AMD EPYC).", "r²SCAN Fermi sheets at 0 K, with their orbits in a magnetic field, in our DFT code, 2 runs (4 atoms): 30 to 51 s each on 16 vCPUs (Intel Xeon).", "PBEsol Fermi sheets at 295 K, with their orbits in a magnetic field, in our DFT code (4 atoms): 169 s on 16 vCPUs (Intel Xeon).", "LAK Fermi sheets at 295 K, with their orbits in a magnetic field, in our DFT code (4 atoms): 172 s on 16 vCPUs (Intel Xeon).", "HSE06 Fermi sheets at 295 K, with their orbits in a magnetic field, in our DFT code (4 atoms): 196 s on 16 vCPUs (Intel Xeon).", "r²SCAN with spin–orbit coupling Fermi sheets at 295 K, with their orbits in a magnetic field, in our DFT code (4 atoms): 90 s on 16 vCPUs (AMD EPYC).", "r²SCAN phonons and their Hall coefficient, in our DFT code (4 atoms): 357 s on 32 vCPUs (AMD EPYC).", "PBEsol relaxation of the crystal, with a search for lower electronic states, in our DFT code (4 atoms): 13 s on 32 vCPUs (AMD EPYC).", "PBEsol phonons and their Hall coefficient, in our DFT code (4 atoms): 270 s on 32 vCPUs (AMD EPYC).", "RPBE relaxation of the crystal, with a search for lower electronic states, in our DFT code (4 atoms): 39 s on 32 vCPUs (Intel Xeon).", "RPBE phonons and their Hall coefficient, in our DFT code (4 atoms): 905 s on 32 vCPUs (Intel Xeon)."]}